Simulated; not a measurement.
{"film": "amorphous Sn–Zn oxide (Sn:Zn = 1:2)", "defect": "a proton", "series": "Protons in whole cells of amorphous oxides, from film to film", "method": "Plane-wave PAW DFT in our DFT code, at the one k-point (¼, ¼, ¼) and at the film's own fixed lattice. r²SCAN found the structures, with the middle of a smooth cutoff at 330 eV in the searches and then at 540 eV. HSE06, DD-PBE0 and HISS are single points at those structures, at 510 eV. DD-PBE0 has 1/ε∞ = 0.269 of exact exchange, by the film's calculated ε∞, and HISS is a double range-separated hybrid. An even number of electrons was relaxed without spin, and then tested for a lower magnetic state in r²SCAN, but not in the hybrids. \"HSE06, relaxed\" has each structure converged again in HSE06. The search alone was at the k-point (½, ½, ½). A site is named by the metals about its O in the perfect film. The proton was relaxed from three starts on every O, and from more on the lower ones, with no anneal of the film. The hydride was relaxed in holes throughout the cell, and again about the lowest. A minimum or a hop wasn't kept if its atoms that move over 0.5 Å are 20 or more, and form a chain across the cell, and so join their own images. A glass can relax for good when it's disturbed. So at low or limiting minima the defect was undone and the film relaxed, and any gain of over 0.05 eV was added back there, and at each minimum that is nearer to that film than to the first. That test can miss a gain, so a low site may still owe some of its depth to one. It can also find a gain that a form hadn't taken, which puts that form too high. At −1, H was also searched throughout the cell as a hydroxyl beside two electrons that metals trap, mostly by drawing two metals together as the O between them made way, or by making room for a lone pair on any Sn, Sb or Ge. That search was at (¼, ¼, ¼), and passed over any form whose undoing left the glass itself lower. Each such form has its own correction for images. It had no hops, so how fast it arises is unknown. Hops between those minima were then tried in rounds, the likeliest to carry the flow first, by nudged elastic bands or from guessed saddles, and each saddle was converged and relaxed down both sides. It gets the lesser of their gains, and lies no lower than either. A converged elastic band also joins its own ends, at its top, and a low one that failed to was run longer, with twice the images. A band can step over a narrow saddle or a gain, or pass through a minimum or a hop that spans the cell, and so may join its ends too low. The search paired only minima whose O lie within 3.5 Å in the perfect film, and tried at most two hops between two O. But the film can shift two O together, so a last stage also allowed pairs whose O lie further apart, and any hop that was guessed to be low. It tried those that were likely to lower the way across, in up to six rounds. The long-range barrier is the top of the lowest way that was found from a site to its own periodic image, over the cell's lowest site, without the zero-point energy. The diffusivity D is that of one defect in equilibrium on the whole periodic network, as the mean of three axes. The search aims at the lowest way in any direction, so D is often that of one channel, which repeats from cell to cell. Rates are from harmonic transition-state theory with quantum modes and no thermal expansion, times Skodje and Truhlar's tunnelling factor for a parabolic barrier. A prefactor is one saddle's rate divided by exp(−barrier/kT), so it includes the zero-point energy, which the barrier leaves out. Every method's rate has r²SCAN's prefactor, in which any other mode within 15 cm⁻¹ of zero counts as 15. The modes are the whole cell's, at the search's settings. A site's share of the time includes its vibrations' free energy, and a rate from the lowest site counts only for that site's share. Only the sites and saddles that matter most were converged at 540 eV, and have their own hybrids and modes. The rest keep the search's energies, moved as those moved on average, though a hybrid can reorder them by a few tenths of an eV. A step's free energy is never taken as lower than that of either end. Where unconverged minima more than halved D in that way, the weightiest were converged too. A missed hop would make D too low, and a missed deeper site too high. A real film also has rarer and deeper sites than one cell, and other defects that trap, so fewer defects should move more slowly there. A formation energy has the Fermi level at the same method's conduction edge, with the atoms at rest, counts O from ½O₂ and H from ½H₂, and has Kumagai and Oba's correction for a charge's images, as the mean over the cell's converged structures at that charge. The level is the Fermi level at which the lowest forms that were found at the two charges tie, wherever they lie in the cell. It's counted from that edge, so one in the gap is negative. D at the edge is for the Fermi level at the conduction edge, if the proton freely becomes the cell's lowest hydride or, where that was searched, its lowest hydroxyl beside two trapped electrons, which are assumed not to move. It counts H's own three modes in each. A hydride can in fact hop, which may raise it by several decades where the (+1/−1) level is in the gap, while a lower form at −1 would lower it. A metal counts as bonded to O and to H within 2.6 and 2.35 Å for Sn and 2.5 and 2.25 Å for Zn. A bond to O is broken or made if it passes that by 0.15 Å on both sides.", "film's_making": "The film is modelled by 6 cubic and periodic cells of 154 atoms, with no surface and no hydrogen of their own. They're fully oxidised (Sn at +4, Zn at +2), so no cation dopes them, and they have no carriers. A learned potential cooled each from a melt, at 30 K/ps from 1,900 to 700 K, at no pressure. Its cations began mixed at random, and cells so small can't show whether they would separate. 1 more of this film's cells was dropped for beginning to crystallise. r²SCAN relaxed the cells to zero pressure, though a cube keeps a shear stress, mostly of 1 to 2 GPa, and aged them: it put a vacancy (neutral, and +2) or a proton at each O, or a hydride beside each metal atom, relaxed, undid that and relaxed again, and kept forms that were over 0.04 eV lower with no O–O or metal–metal bond. A wider search can still find lower ones. A sputtered or ALD film isn't made so, and its structure may differ.", "known_errors": "The following tests are of the same methods in amorphous In–Ga–Zn oxides, and not in this film. In six cells of different compositions, r²SCAN's search went on with more starts at every O and about 70% more hops, but within its limits on which minima it pairs. That moved the barrier by at most 0.04 eV (3%), and D at 300 °C by at most 0.4 of a decade. An anneal by a learned potential, of 32 ps at up to 900 K, then led to a deeper site in two, by 0.12 and 0.18 eV (9 and 15% of the barrier, and about a decade in D), or in all six, by up to 0.5, if changes that span the cell count. In 14 cells the lowest site and the two weightiest saddles were converged again in a cell eight times as large, in r²SCAN at the lower cutoff and with no new search. The heights of 27 saddles moved by 0.12 eV (root mean square; 9% of the mean barrier), and by up to 0.3, while 1 didn't converge. None of those cells was of lowered density. Some of a site's depth in a hybrid may be a gain of the film's that r²SCAN lacks. The remaining tests were of single hops in such films. At the full cutoff and with opposite finite differences, 12 hops' r²SCAN prefactors moved by 0.08 of a decade (root mean square; 20%), but the harmonic approximation itself wasn't tested. At the same structures, 31 r²SCAN barriers differed in VASP by 0.05 eV (root mean square; 6%). Against the RPA at the same structures, 36 barriers of defects with H were on average 12% lower in r²SCAN, and 7 to 8% in HSE06 and DD-PBE0, while HISS's scattered by 12%. For 24 of bare vacancies, the root mean square difference was 5% in HSE06 and DD-PBE0, 10% in r²SCAN and 14% in HISS.", "lab_check": "Nothing that this method gives for defects in this film has been checked against measurements. Against six measured amorphous oxides with Sn or Mg, HSE06's gaps were on average 31% too narrow, and HISS's and DD-PBE0's 12 and 15% off (root mean squares). What follows is of the same method in oxides of In, Ga and Zn alone. For H⁺ in crystalline In₂O₃, HSE06's diffusivity at 450 °C was 6 times the measured one, within our bar of 30 times, but its activation energy was 44% (0.21 eV) too high, which misses our bar of 25%. In amorphous InGaZnO₄, HSE06's diffusivity (a geometric mean of eight cells) was off from four measured ones by a factor of 12 (from the logarithms' root mean square), within the bar of 30, being about 12 times too low at 100 °C and 19 times too high at 400. Its activation energy was 54% (0.44 eV) over the slope through those four, which misses the bar of 25%, and the other methods' were 46 to 68% over. The search was widened after the first comparison, in which HSE06 had a factor of 14 and 61%. The four are from one study, by way of a later paper's figure, of films rich in H whose ratio we took to be 1:1:1, and don't lie on one line: deuterium's slope up to 200 °C is 0.89 eV, and H's from 300 °C is 1.29. In crystalline ZnO, where we set no bar as measured slopes disagree, HSE06's diffusivity at 300 °C was about 85 times two measured ones, which traps may lower. Models of films' anneals and transistors' drift that were built on like calculations have missed their tests against measurements.", "cell": {"name": "cell 5", "atoms": "Sn22 Zn44 O88", "side_Å": 12.62, "film's_density_g/cm³": 5.98, "defects_per_cm³": "5e+20"}, "search": "399 relaxations and 360 tried hops gave 317 minima and 303 saddles that were kept. Of those, 6 sites and 11 tops were converged at 540 eV and kept, which in r²SCAN at 300 °C have 93% of the defect's time and 83% of the resistance. The main ones are given.", "lowest_sites": [{"site": "O 144 (Zn3)", "hydrogen": [{"nearest_O_Å": 0.989, "next_O_Å": 1.79, "between_those_O_Å": 2.75, "nearest_O's_metals": "Zn at 2.02 Å (4 O), Zn at 2.03 Å (4 O), Zn at 2.07 Å (4 O)", "Bader_charge_e": 0.61}], "film's_change": {"furthest_move": "O by 0.32 Å"}, "over_the_lowest_eV": {"r²SCAN": 0.0, "HSE06": 0.0, "DD-PBE0": 0.0, "HISS": 0.0, "HSE06, relaxed": 0.0}, "share_of_the_defect's_time_in_r²SCAN": {"100 °C": "85%", "400 °C": "41%"}}, {"site": "O 118 (SnZn2)", "hydrogen": [{"nearest_O_Å": 0.984, "next_O_Å": 1.8, "between_those_O_Å": 2.77, "nearest_O's_metals": "Zn at 2.04 Å (4 O), Sn at 2.08 Å (5 O)", "Bader_charge_e": 0.61}], "film's_change": {"furthest_move": "Zn by 0.67 Å", "move_over_0.5_Å": "1 Zn", "bonds_broken": "1 Zn–O", "bonds_made": "1 Zn–O"}, "over_the_lowest_eV": {"r²SCAN": 0.11, "HSE06": 0.14, "DD-PBE0": 0.14, "HISS": 0.13, "HSE06, relaxed": 0.14}, "share_of_the_defect's_time_in_r²SCAN": {"100 °C": "4%", "400 °C": "8%"}}], "lowest_way_across_in_r²SCAN": {"steps": 21, "sites": "O 111 (SnZn2), O 104 (SnZn2), O 113 (SnZn2), O 93 (SnZn2), O 69 (Sn2Zn2), O 123 (SnZn3), O 135 (SnZn2), O 153 (SnZn2), O 114 (SnZn3), O 111 (SnZn2)"}, "limiting_steps": [{"step": "the proton turns on its O", "top": "a saddle", "sites": ["SnZn2"], "H_moves_Å": 2.05, "film's_change": {"furthest_move": "Zn by 1.14 Å", "move_over_0.5_Å": "3 Zn and 2 O", "bonds_broken": "3 Zn–O", "bonds_made": "2 Zn–O"}, "hydrogen": [{"nearest_O_Å": 0.989, "next_O_Å": 1.73, "between_those_O_Å": 2.68, "nearest_O's_metals": "Zn at 1.98 Å (5 O), Sn at 2.05 Å (6 O)", "Bader_charge_e": 0.59}], "atoms_within_3.5_Å_of_the_moving_H_xyz": "H 0.00 0.00 0.00; O -0.41 0.81 -0.40; O 0.18 -1.49 0.86; Zn -1.27 -0.29 1.72; Zn 1.12 2.05 -0.34; Zn 1.84 -1.49 -0.52; Sn -1.09 0.04 -2.17; O -1.90 -1.45 -1.11; O 2.59 0.39 -0.44; O 0.80 -1.32 -2.31; O 1.61 1.88 1.57; O -1.43 1.40 2.40; Sn -1.44 -2.85 0.34; Zn 1.25 -1.86 2.48; O -2.48 -1.69 1.63; O 0.22 1.07 -3.24", "imaginary_wavenumber_cm⁻¹": 34, "over_the_lowest_site_eV": {"r²SCAN": 0.99, "HSE06": 1.04, "DD-PBE0": 1.06, "HISS": 1.11}, "prefactor_from_r²SCAN's_lowest_site_THz": {"100 °C": 22.0, "200 °C": 21.0, "300 °C": 21.0, "400 °C": 20.0}, "share_of_the_network's_resistance_in_r²SCAN": {"100 °C": "29%", "400 °C": "19%"}, "notes": ["Converging it again in HSE06 moved an atom by 1.1 Å, to another structure, so that has no value."]}, {"step": "the proton turns on its O", "top": "a saddle", "sites": ["SnZn2"], "H_moves_Å": 1.97, "film's_change": {"furthest_move": "Zn by 0.96 Å", "move_over_0.5_Å": "1 Zn, 2 O and 1 Sn", "bonds_broken": "1 Sn–O and 1 Zn–O", "bonds_made": "2 Zn–O"}, "hydrogen": [{"nearest_O_Å": 0.973, "next_O_Å": 2.15, "between_those_O_Å": 2.74, "nearest_O's_metals": "Zn at 1.92 Å (4 O), Sn at 2.01 Å (5 O)", "Bader_charge_e": 0.63}], "atoms_within_3.5_Å_of_the_moving_H_xyz": "H 0.00 0.00 0.00; O -0.54 -0.81 0.00; O -0.09 1.24 -1.76; O 1.37 0.58 1.63; Zn -1.81 -1.04 1.42; Sn 0.42 -2.37 -0.84; Zn -1.29 2.16 -0.60; O 0.40 2.89 0.22; Zn 2.71 -0.73 1.34; O 2.39 -2.03 -0.14; Zn 1.48 2.49 -1.55; Zn 0.26 0.59 3.27; Sn 2.07 2.40 1.28; O -0.79 -1.08 3.21", "imaginary_wavenumber_cm⁻¹": 486, "over_the_lowest_site_eV": {"r²SCAN": 0.97, "HSE06": 1.02, "DD-PBE0": 1.02, "HISS": 1.02, "HSE06, relaxed": 1.02}, "prefactor_from_r²SCAN's_lowest_site_THz": {"100 °C": 22.0, "200 °C": 20.0, "300 °C": 19.0, "400 °C": 19.0}, "share_of_the_network's_resistance_in_r²SCAN": {"100 °C": "28%", "400 °C": "13%"}}, {"step": "the proton moves to another O", "top": "a saddle", "sites": ["SnZn3", "SnZn2"], "H_moves_Å": 1.26, "film's_change": {"furthest_move": "Zn by 0.44 Å", "bonds_broken": "1 Zn–O"}, "hydrogen": [{"nearest_O_Å": 1.214, "next_O_Å": 1.27, "between_those_O_Å": 2.49, "nearest_O's_metals": "Zn at 1.97 Å (4 O), Sn at 2.05 Å (6 O), Zn at 2.09 Å (4 O)", "Bader_charge_e": 0.61}], "atoms_within_3.5_Å_of_the_moving_H_xyz": "H 0.00 0.00 0.00; O -1.18 0.29 0.02; O 1.25 -0.26 0.07; Zn -0.47 2.08 0.47; Zn 0.55 -2.22 -0.02; O 0.43 1.47 2.08; O -0.37 -1.80 -1.89; O -0.91 -2.12 1.35; Sn -2.15 -0.39 -1.64; Zn -2.18 -0.55 1.65; Sn 2.04 0.28 1.90; O -0.96 0.61 -2.86; Zn 2.96 0.27 -1.06; O 0.15 3.00 -1.16; O 1.85 0.71 -2.64; Sn 0.57 -0.67 -3.30", "imaginary_wavenumber_cm⁻¹": 1014, "over_the_lowest_site_eV": {"r²SCAN": 1.14, "HSE06": 1.22, "DD-PBE0": 1.23, "HISS": 1.27, "HSE06, relaxed": 1.22}, "prefactor_from_r²SCAN's_lowest_site_THz": {"100 °C": 5000.0, "200 °C": 2000.0, "300 °C": 1100.0, "400 °C": 770.0}, "share_of_the_network's_resistance_in_r²SCAN": {"100 °C": "14%", "400 °C": "7%"}, "sets_the_barrier_in": ["r²SCAN", "HSE06", "DD-PBE0", "HISS", "HSE06, relaxed"]}], "long-range_barrier_eV": {"r²SCAN": 1.14, "HSE06": 1.22, "DD-PBE0": 1.23, "HISS": 1.27, "HSE06, relaxed": 1.22}, "its_range_across_methods": {"eV": 0.13, "percent_of_their_mean": 11}, "that_barrier_plus_the_lowest_site's_formation_energy_eV": {"r²SCAN": -0.07, "HSE06": 0.17, "DD-PBE0": 0.56, "HISS": 0.56, "HSE06, relaxed": 0.22}, "level_(+1/−1)_between_the_lowest_forms,_with_H⁻_alone_at_−1,_from_the_conduction_edge_eV": {"r²SCAN": 0.88, "HSE06": 0.75, "DD-PBE0": 0.38, "HISS": 0.42, "HSE06, relaxed": 0.7}, "that_level_with_the_lower_of_H⁻_and_a_hydroxyl_beside_two_trapped_electrons_eV": {"r²SCAN": 0.29, "HSE06": 0.09, "DD-PBE0": -0.29, "HISS": -0.24, "HSE06, relaxed": 0.04}, "methods_agree_on_that_one's_sign": false, "diffusivity": {"100 °C": {"log10_of_D_in_cm²/s": {"r²SCAN": -14.7, "HSE06": -15.5, "DD-PBE0": -15.6, "HISS": -16.1, "HSE06, relaxed": -15.5}, "range_in_decades": 1.4, "log10_of_D_at_the_edge": {"r²SCAN": -14.7, "HSE06": -15.5, "DD-PBE0": -23.7, "HISS": -22.7, "HSE06, relaxed": -15.6}, "proton's_over_deuteron's_in_r²SCAN": 2.0}, "200 °C": {"log10_of_D_in_cm²/s": {"r²SCAN": -11.9, "HSE06": -12.5, "DD-PBE0": -12.6, "HISS": -13.0, "HSE06, relaxed": -12.5}, "range_in_decades": 1.0, "log10_of_D_at_the_edge": {"r²SCAN": -11.9, "HSE06": -12.5, "DD-PBE0": -18.9, "HISS": -18.1, "HSE06, relaxed": -12.6}, "proton's_over_deuteron's_in_r²SCAN": 1.7}, "300 °C": {"log10_of_D_in_cm²/s": {"r²SCAN": -10.1, "HISS": -11.0}, "range_in_decades": 0.8, "log10_of_D_at_the_edge": {"r²SCAN": -10.1}, "proton's_over_deuteron's_in_r²SCAN": 1.6}, "400 °C": {"log10_of_D_in_cm²/s": {"r²SCAN": -8.9, "HSE06": -9.2, "DD-PBE0": -9.2, "HISS": -9.6, "HSE06, relaxed": -9.2}, "range_in_decades": 0.7, "log10_of_D_at_the_edge": {"r²SCAN": -8.9, "HSE06": -9.2, "DD-PBE0": -13.5, "HISS": -13.0, "HSE06, relaxed": -9.3}, "proton's_over_deuteron's_in_r²SCAN": 1.5}}, "Arrhenius_fit_of_D": {"activation_energy_eV": {"r²SCAN": 0.97, "HSE06": 1.05, "DD-PBE0": 1.05, "HISS": 1.08, "HSE06, relaxed": 1.05}, "log10_of_D0_in_cm²/s": {"r²SCAN": -1.7, "HSE06": -1.4, "DD-PBE0": -1.4, "HISS": -1.5, "HSE06, relaxed": -1.4}}, "notes": ["The defect was undone at 44 minima of charge +1, and the film gained under 0.05 eV at each.", "At 2 of the converged sites and tops the run in relaxed HSE06 failed or moved away, so the HSE06 single point stands in, plus the others' mean change on relaxing."], "run_times": ["rough r²SCAN relaxations of a search, in our DFT code, 50 runs (154 atoms): 32 to 220 s each on 4 vCPUs (AMD EPYC, AMD EPYC 9755, Intel Xeon).", "rough r²SCAN searches for saddles, from guesses or nudged elastic bands, with their descents, in our DFT code, 356 runs (155 atoms): 103 to 3,539 s each on 4 vCPUs (AMD EPYC, Intel Xeon).", "r²SCAN relaxation and single point, in our DFT code, 7 runs (155 atoms): 141 to 729 s each on 8 vCPUs (AMD EPYC, Intel Xeon).", "single points in HSE06, DD-PBE0, HISS, with the search for lower states, in our DFT code, 17 runs (155 atoms): 35 to 54 s each on one H100.", "HSE06 relaxation and single point, in our DFT code, 7 runs (155 atoms): 20 to 25 s each on one H100.", "the whole cell's rough r²SCAN force constants, by finite differences, in our DFT code, 16 runs (155 atoms): 106 to 136 s each on one H100.", "r²SCAN saddle search and single point, in our DFT code, 10 runs (155 atoms): 168 to 691 s each on 8 vCPUs (AMD EPYC, AMD EPYC 9755, Intel Xeon).", "HSE06 saddle search and single point, in our DFT code, 10 runs (155 atoms): 25 to 66 s each on one H100.", "the molecule H₂ in each method, in our DFT code (2 atoms): 237 s on 8 vCPUs (Intel Xeon)."]}